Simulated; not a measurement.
{"formula": "Co2MnSn", "space_group": "Fm-3m", "property": "relaxed structure and ground state", "method": {"name": "r²SCAN+rVV10", "program": "dft", "spin_orbit_shift_from": {"band gap": "r²SCAN+rVV10+SOC", "formation energy": "r²SCAN+rVV10+SOC"}, "in_general": "The crystal is relaxed with density functional theory in a plane-wave PAW code, using r²SCAN+rVV10, with spin. That is r²SCAN, a meta-GGA functional, with the nonlocal rVV10 term for dispersion forces. DFT starts from a learned potential's guess (PET-MAD or PET-OMat) where that lies near the starting structure, and from the starting structure too where the guess goes far. A few collinear magnetic orders are tried wherever a moment survives, and the relaxation keeps the starting symmetry unless such an order lowers it. All this is at 0 K, for perfectly ordered crystals, without zero-point energy, spin–orbit coupling or a Hubbard U.", "caveats": ["In our tests, without rVV10, r²SCAN made most magnetic metals' net moments too large, a few by over half. A weak moment can be several times too large, and even a large one may not be real.", "r²SCAN puts the magnetic metals Cr, Fe and Co too low in energy beside many of their compounds, so one that has been made can seem unstable, most of all where that element is among its competing phases. In our tests, the formation energies of CoSb, Co₂P, Zr₂Co, HfCo₂, FeGe, FeSi and Cr₃Si lay about 0.1 to 0.2 eV per atom above measured ones, but those of Pt's alloys with Cr or Fe (CrPt₃, FePt, FePt₃ and Fe₃Pt) lay about as far below."]}, "notes": ["r²SCAN puts the magnetic metals Cr, Fe and Co too low in energy beside many of their compounds, so one that has been made can seem unstable, most of all where that element is among its competing phases. In our tests, the formation energies of CoSb, Co₂P, Zr₂Co, HfCo₂, FeGe, FeSi and Cr₃Si lay about 0.1 to 0.2 eV per atom above measured ones, but those of Pt's alloys with Cr or Fe (CrPt₃, FePt, FePt₃ and Fe₃Pt) lay about as far below.", "In our tests, without rVV10, r²SCAN made most magnetic metals' net moments too large, a few by over half. A weak moment can be several times too large, and even a large one may not be real."], "structure": {"cell": {"a": 5.929}, "sites": [["Co", "8c", 0.25, 0.25, 0.25], ["Mn", "4a", 0, 0, 0], ["Sn", "4b", 0.5, 0.5, 0.5]], "relaxed_in": "r²SCAN+rVV10", "starting_structure": "a measured one from the Crystallography Open Database", "before_relaxation": {"space_group": "Fm-3m", "cell": {"a": 6.01}, "sites": [["Co", "8c", 0.25, 0.25, 0.25], ["Mn", "4a", 0, 0, 0], ["Sn", "4b", 0.5, 0.5, 0.5]]}}, "values": {"volume_Å3_per_atom": 13.03, "density_g_per_cm3": 9.29, "formation_energy_eV_per_atom": -0.165, "cohesive_energy_eV_per_atom": 4.39, "band_gap_eV": 0.0, "formation_energy_with_spin_orbit_eV_per_atom": -0.164, "band_gap_with_spin_orbit_eV": 0.0, "magnetic_order": "ferromagnetic", "net_spin_moment_μB_per_formula_unit": 5.17, "largest_atomic_spin_moment_μB": 3.38}, "measured": ["Measured at an unlisted temperature: a = 6.010 Å (Monatshefte für Chemie 107, 977, 1976; COD 1525316). The relaxed volume is 4.0% smaller."], "notes_on_the_results": {"notes": ["Relaxed Co₂MnSn: space group Fm-3m, 4 atoms in the primitive cell, 13.03 Å³ per atom, 9.29 g/cm³", "Neighbours: Co has 4 Mn at 2.57 Å, 4 Sn at 2.57 Å and 6 Co at 2.96 Å. Mn has 8 Co at 2.57 Å and 6 Sn at 2.96 Å. Sn has 8 Co at 2.57 Å and 6 Mn at 2.96 Å.", "Formation energy: −0.165 eV per atom, from ferromagnetic fcc Co (space group Fm-3m, lower in r²SCAN+rVV10 than its usual form), antiferromagnetic δ-Mn (space group Im-3m, lower in r²SCAN+rVV10 than its usual form) and grey Sn (space group Fd-3m).", "Magnetism: ferromagnetic, with a net moment of 5.17 μB per formula unit (μ₀M = 1.157 T). The moments within atomic spheres, whose radii are about 0.4 of each atom's shortest bond and so grow with it, are Co 1.06, Mn 3.38, Sn −0.06 μB.", "This is the lowest state found from eight collinear starts. On the structure relaxed from parallel spins, rougher runs with fewer k-points give the states these energies in meV per Co or Mn atom, by the share of pairs that are opposed: parallel, 0; 1/4 of Co–Mn at 2.57 Å and 1/3 of Co–Co at 2.96 Å, +103; 1/4 of Co–Mn at 2.57 Å and half of Co–Co at 2.96 Å (1.3 μB on Co), +125. With each relaxed and with the full k-points, the best other state of short period lies 111 meV per Co or Mn atom higher. An order that turns over less often, as with two layers up and two down, or unevenly, as with one spin in four, lies closer to parallel spins, at +103 meV per Co or Mn atom in the rougher runs, but isn't counted as the best other state. The list leaves out further states, from +165 up.", "Band gap (r²SCAN+rVV10): none, so it is a metal. The density of states at the Fermi level, averaged over about 0.1 eV, is 0.37 per eV per atom. Its spin polarisation is 35%, in favour of the majority spin.", "In r²SCAN+rVV10 it is a metal with spin–orbit coupling and without it. The coupling hardly changes the density of states at the Fermi level.", "Spin moments in μB with the coupling (and without it, on the same k-mesh), started from the ground state's own along c: Co 1.05 (1.06), Mn 3.37 (3.37), net 5.16 (5.16) per formula unit. Orbital moments aren't counted.", "In r²SCAN+rVV10 the coupling raises the formation energy by 0.001 eV per atom, to −0.164."]}, "run_times": {"this_calculation": ["r²SCAN+rVV10 single point, 8 runs (spin-polarised): from 6 s (4 atoms, 6×6×6 k-mesh) to 76 s (8 atoms, 432 k-points, light settings) on 4 vCPUs, summing to 3.2 min.", "r²SCAN+rVV10 single point, 3 runs (spin-polarised): from 13 s (8 atoms, 432 k-points, light settings) to 18 s (16 atoms, 216 k-points, light settings) on 16 vCPUs, summing to 44 s.", "r²SCAN+rVV10 relaxation (4 atoms, 9×9×9 k-mesh, spin-polarised, 5 steps): 25 s on 4 vCPUs (AMD EPYC).", "r²SCAN+rVV10 relaxation, 3 runs (spin-polarised): from 27 s (4 atoms, 16×16×16 k-mesh, 3 steps) to 51 s (8 atoms, 392 k-points, 8 steps) on 16 vCPUs (AMD EPYC), summing to 1.8 min.", "r²SCAN+rVV10 single point with band energies (4 atoms, 16×16×16 k-mesh, bands at 145 k-points, spin-polarised): 22 s on 4 vCPUs (AMD EPYC).", "r²SCAN+rVV10 single point with density of states (4 atoms, 14×14×14 k-mesh, spin-polarised): 16 s on 4 vCPUs (AMD EPYC).", "r²SCAN+rVV10+SOC single point with density of states (4 atoms, 14×14×14 k-mesh): 52 s on 16 vCPUs (AMD EPYC).", "Together these used 71 vCPU-minutes."]}}